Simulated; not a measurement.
{"formula": "SmF3", "space_group": "Pnma", "property": "electric field gradients and quadrupole couplings", "method": {"name": "r²SCAN", "program": "our DFT code", "known_error": "In our tests on 74 crystals, 83 quadrupole couplings of various elements lay typically 10% from the measured ones, and within 25% four times in five, though small ones can be far off."}, "notes": ["The gradients are for atoms at rest. Vzz is the tensor's principal value of largest size. A site's number counts its element's sites in the structure's order.", "The remaining notes are on the crystal's structure and ground state.", "Sm is calculated as trivalent, with its 4f electrons held in the core, so their moment and levels are left out. Its PAW file is pslibrary's, regenerated with an added f projector that was set by agreement with VASP.", "Sm's empty 4f level may really lie below the conduction band, and narrow the gap.", "The gap in r²SCAN is usually too narrow, unless a real 4f level lies inside it."], "structure": {"cell": {"a": 6.637, "b": 7.023, "c": 4.385}, "sites": [["Sm", "4c", 0.1318, 0.25, 0.0657], ["F", "4c", 0.4811, 0.25, 0.9241], ["F", "8d", 0.1652, 0.5647, 0.8922]], "relaxed_in": "r²SCAN", "starting_structure": "a measured one from the Crystallography Open Database"}, "values": {"sites": {"Sm": {"Vzz_1e21_V_per_m2": null}, "F1": {"Vzz_1e21_V_per_m2": -4.5, "asymmetry": 0.3, "Vzz_axis": "along b"}, "F2": {"Vzz_1e21_V_per_m2": -4.17, "asymmetry": 0.48, "Vzz_axis": "at 87° to its shortest bond (to Sm)"}}}, "ground_state": {"method": "r²SCAN", "program": "our DFT code", "energy_above_hull_meV_per_atom": 0, "magnetic_order_without_4f_moments": "none"}, "notes_on_the_results": {"notes": ["In 10²¹ V/m², Vzz comes out as +12.6 (asymmetry 0.34) at Sm. That isn't given as a value, since the 4f electrons are frozen as a round shell, which leaves out their own gradient.", "By Löwdin's projections, F1's p orbital along the axis of Vzz holds 1.92 electrons, and the two across it 1.85 each on average; F2's p orbital along the axis of Vzz holds 1.91 electrons, and the two across it 1.85 each on average. These counts move charge from anions to cations, so they compare only between sites with like neighbours, and to about 0.03 electron. In our tests an imbalance of under 0.2 electron followed the gradient poorly."]}, "run_times": {"this_property": ["Our DFT code, r²SCAN single point with electric field gradients (16 atoms, 180 k-points): 14 s on 4 vCPUs (AMD EPYC).", "Our DFT code, r²SCAN single point (16 atoms, 180 k-points): 18 s on 4 vCPUs (AMD EPYC).", "Together these used 2.1 vCPU-minutes."]}}